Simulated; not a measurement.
{"formula": "PdAu8Zn2", "space_group": "C2/m", "property": "Mössbauer parameters", "of": {"nucleus": "197Au"}, "method": {"name": "r²SCAN", "program": "dft", "known_error": "Those of linear gold(I) were 11 to 38% too small, and those of square-planar gold(III) up to 1.9 mm/s off, most of all where the measured one is near zero."}, "notes": ["Spin–orbit coupling is left out, which can move the gradients at and beside Au. In our tests it moved some heavy elements' by next to nothing, and Bi's in Bi₂Se₃ by over half.", "Where the asymmetry is near 1, the signs and Vzz's axis say little."], "values": {"sites": {"Au1": {"isomer_shift_mm_per_s": null, "quadrupole_splitting_mm_per_s": 1.02, "Vzz_1e21_V_per_m2": 8.93, "asymmetry": 0.68, "Vzz_axis": "at 56° to its shortest bond (to Zn)"}, "Au2": {"isomer_shift_mm_per_s": null, "quadrupole_splitting_mm_per_s": -0.49, "Vzz_1e21_V_per_m2": -4.55, "asymmetry": 0.2, "Vzz_axis": "at 68° to its shortest bond (to Zn)"}, "Au3": {"isomer_shift_mm_per_s": null, "quadrupole_splitting_mm_per_s": 0.78, "Vzz_1e21_V_per_m2": 7.2, "asymmetry": 0.39, "Vzz_axis": "at 53° to its shortest bond (to Zn)"}, "Au4": {"isomer_shift_mm_per_s": null, "quadrupole_splitting_mm_per_s": 0.39, "Vzz_1e21_V_per_m2": 3.22, "asymmetry": 0.93, "Vzz_axis": "along a (along its bonds to Au and Zn)"}}}, "structure": {"cell": {"a": 14.418, "b": 4.071, "c": 6.545, "beta": 107.85}, "sites": [["Pd", "2a", 0, 0, 0], ["Au", "4i", 0.1012, 0, 0.4613], ["Au", "4i", 0.1794, 0, 0.9176], ["Au", "4i", 0.3545, 0, 0.7935], ["Au", "4i", 0.4563, 0, 0.27], ["Zn", "4i", 0.2768, 0, 0.3479]], "relaxed_in": "r²SCAN", "starting_structure": "a calculated one from the Alexandria database"}, "ground_state": {"method": "r²SCAN", "program": "dft", "energy_above_hull_meV_per_atom": 36, "magnetic_order": "none"}, "notes_on_the_results": {"notes": ["The parameters are for atoms at rest. Velocities are for the γ ray of 77.3 keV. The splitting has the sign of eQVzz, for the ground level's tabulated quadrupole moment Q of +547 mb (Stone, IAEA, INDC(NDS)-0833, 2021). A site's number counts its element's sites in the structure's order.", "At Au1 the isomer shift comes out as +0.34 mm/s.", "At Au2 the isomer shift comes out as +0.23 mm/s.", "At Au3 the isomer shift comes out as +0.37 mm/s.", "At Au4 the isomer shift comes out as −0.17 mm/s.", "By Löwdin's projections in the DFT code, Au1's d orbitals hold 9.77 electrons, and dxy + dx²−y² − (dxz + dyz)/2 − dz² is −0.01, with z along the axis of Vzz; Au2's d orbitals hold 9.77 electrons, and dxy + dx²−y² − (dxz + dyz)/2 − dz² is 0.00, with z along the axis of Vzz; Au3's d orbitals hold 9.77 electrons, and dxy + dx²−y² − (dxz + dyz)/2 − dz² is −0.01, with z along the axis of Vzz. These counts move charge from anions to cations, so they compare only between sites with like neighbours, and to about 0.03 electron. A positive imbalance makes Vzz more positive, but uneven p orbitals, which aren't counted, often outweigh it.", "The isomer shift is against a source in Pt, from the density at the nucleus by a straight line that is fitted to the measured shifts of 12 sites. It misses those by nearly a fifth of their range, so the shift isn't given as a value."]}, "run_times": {"this_property": ["r²SCAN single point with electric field gradients (11 atoms, 1,152 k-points): 59 s on 16 vCPUs (Intel Xeon).", "r²SCAN single point with electric field gradients on a coarser k-mesh as a check (11 atoms, 540 k-points): 49 s on 4 vCPUs (Intel Xeon).", "r²SCAN single point (11 atoms, 540 k-points): 19 s on 16 vCPUs (AMD EPYC).", "Together these used 24 vCPU-minutes."]}}